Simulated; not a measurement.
{"formula": "BaGeO3", "space_group": "C2/c", "property": "point defect", "of": {"defect": "Ge vacancy", "site": ["Ge", "8f", 0.1243, 0.4577, 0.2468]}, "method": {"name": "r²SCAN supercell at one k-point, searched from several starting structures in PBEsol, corrected for its size, and set against HSE06's band edges", "program": "VASP 6.6.1, with our DFT code for the band edges and the permittivity, and pydefect 0.10.1 for the correction"}, "notes": ["Each charge's spin was chosen at a k-point that splits degenerate levels, and in PBEsol unless another came close there, so a higher one may be the true one. Only the nearest neighbours are listed, so longer bonds may be left out.", "The remaining notes are on the crystal's structure and ground state.", "The gap in r²SCAN is typically 20 to 30% too narrow, by our tests."], "caution": "Some of these results are doubtful; see the notes after them.", "values": {"stable_charges": null, "transition_levels": null, "formation_energy_with_fermi_level_at_valence_band_top_eV": null, "formation_energy_with_fermi_level_in_mid_gap_eV": null}, "structure": {"cell": {"a": 13.221, "b": 7.651, "c": 11.681, "beta": 111.69}, "sites": [["Ba", "4c", 0.25, 0.25, 0], ["Ba", "8f", 0.0869, 0.2404, 0.4993], ["Ge", "4e", 0, 0.8319, 0.25], ["Ge", "8f", 0.1243, 0.4577, 0.2468], ["O", "4e", 0, 0.3635, 0.25], ["O", "8f", 0.0479, 0.069, 0.8919], ["O", "8f", 0.1093, 0.3078, 0.7484], ["O", "8f", 0.1253, 0.409, 0.1037], ["O", "8f", 0.2212, 0.4085, 0.3885]], "relaxed_in": "r²SCAN", "starting_structure": "a calculated one from the Alexandria database"}, "ground_state": {"method": "r²SCAN", "program": "our DFT code", "energy_above_hull_meV_per_atom": 0, "magnetic_order": "none"}, "notes_on_the_results": {"notes": ["Charges from +4 to −4 were calculated, in a supercell of 90 atoms whose images lie 11.7 Å apart. There, at one mean-value k-point, away from Γ, VASP relaxed 70 defect structures with PBEsol, and then, with r²SCAN, the best at each charge that the defect held. A relaxation stops, often at its first step in the second functional, once it is predicted to gain under 4 meV more in the first or 8 meV in the second, and that gain is counted. One that runs out of steps may have up to 50 meV left. The size correction (after Kumagai and Oba) uses a static permittivity of 7.2 to 8.8 by axis. Of two sites it is on the one that is lowest at a charge of −4, by 0.18 eV in PBEsol. Its other charges were started only there, and on another site its levels may differ.", "The band edges are HSE06's, by our DFT code, 5.4 eV apart. Aligned by the mean electrostatic potential, HSE06's valence-band top lies 0.79 eV below r²SCAN's, and its conduction-band bottom 0.38 eV above r²SCAN's, whose gap is 4.25 eV with the supercell's settings. Unless it is said below, a deep level stays put while those edges move, so its depth changes by that edge's shift.", "The defect's levels aren't settled, since at a charge of +4, +2, 0, −1 and −3 a run didn't finish or didn't settle.", "The study goes on without counting those runs of the defect, so none of the numbers below is settled. As the Fermi level rises through the gap, the defect's charge goes from +3 to +2, then +1, then 0, then −1, then −2, then −3, then −4. (+3/+2) lies 0.61 eV above the valence-band top and 4.80 eV below the conduction-band bottom. (+2/+1) lies 1.10 eV above the valence-band top and 4.31 eV below the conduction-band bottom. (+1/0) lies 1.32 eV above the valence-band top and 4.09 eV below the conduction-band bottom. (0/−1) lies 2.97 eV above the valence-band top and 2.45 eV below the conduction-band bottom. (−1/−2) lies 3.73 eV above the valence-band top and 1.69 eV below the conduction-band bottom. (−2/−3) isn't settled: it comes out 4.33 eV above the valence-band top and 1.08 eV below the conduction-band bottom, but would move towards the trapped hole's level by as much as that one is too deep. The crossing (−2/−4) doesn't depend on that, and lies 4.51 eV above the valence-band top. (−3/−4) lies 4.68 eV above the valence-band top and 0.73 eV below the conduction-band bottom: its hole traps itself on a single O (one with 3 Ba neighbours). That comes from the closed shell's own orbital, counted from the band edge, which avoids the self-interaction that spreads such a carrier. This level moves with that edge, so HSE06's shift is no part of its depth.", "At a charge of −4, one O atom nearby moves 1.1 Å away from the site, and then has 3 Ba at 2.40 to 2.49 Å, while one other O atom moves 0.6 Å away from the site. At a charge of −2, one O atom nearby moves 3.4 Å, into the empty site, and then has 1 O at 1.48 Å, while one other O atom moves 1.8 Å away from the site. At a charge of −1, with one unpaired electron and 94% of the atoms' spin on two O, one O atom nearby moves 3.3 Å, into the empty site, and then has 1 O at 1.35 Å. At a charge of 0, with two unpaired electrons and 88% of the atoms' spin on two O, one O atom nearby moves 1.5 Å, into the empty site, and then has 1 O at 1.24 Å. At a charge of +1, with one unpaired electron and 91% of the atoms' spin on three O, one O atom nearby moves 1.9 Å, into the empty site, and then has 2 O at 1.31 to 1.54 Å. At a charge of −3 the defect has the trapped hole. 86% of its orbital is on one O, with 7% on one Ba nearby. The O's 3 bonds to Ba, of 2.35 to 2.45 Å, lengthen by between 0.13 and 0.21 Å. The O moves 0.25 Å relative to those neighbours.", "Formation energy, not settled: 4.00 eV with the Fermi level in mid-gap (0.96 eV at the valence-band top and −1.96 eV at the conduction-band bottom), under the conditions of growth that favour the defect most, with a chemical potential, counted from the element at 0 K, of −3.79 eV for Ge, in equilibrium with O₂ gas at 1000 K and 1 bar and solid Ba₂GeO₄ from the Materials Project. Under the conditions that favour it least, it costs 3.79 eV more. Where the energy is below zero, the defect would form until it had moved the Fermi level.", "At a charge of −1 the defect can capture a hole from the valence-band top, which frees 2.97 eV. Its luminescence isn't settled, since its levels aren't, so these numbers are only for information. The atoms then rearrange, by 17.1 amu^½ Å in mass-weighted distance, and give 1.50 eV to phonons, so the emission peaks at 1.47 eV. Of that relaxation, 0.35 eV is the correction for the cell's size, mostly for the ions' polarisation beyond it. The motion and its forces are only those within the cell. An atom moves by 1.5 Å or more, so that distance is too long if a like site lies nearer. By the forces that set off that motion, the phonons' mean energy is 40 meV, and so the Huang–Rhys factor is 38. That makes the band 0.57 eV wide at half its height in the cold, and 0.72 eV at 300 K. The two states' parabolas cross 0.36 eV up, which is the classical barrier to capture without light. Any error in HSE06's gap passes into these energies.", "At a charge of +4, +2, 0, −1 and −3 at least one starting structure didn't settle, or rearranged the whole cell, and is left out. At a charge of −2 or above, the vacancy's holes can bond the anions around it in many ways. So further starting structures brought those anions together, or moved one towards the empty site. The most promising new structures, if any, were also relaxed in r²SCAN, and count where it finds them clearly lower. A still lower one isn't ruled out."], "on_the_method": {"known_error": "This sort of defect wasn't checked systematically, but donors' levels deeper than 0.1 eV were 0.4 eV from measured ones on average, and anion vacancies' 0.6 eV; formation energies were 0.5 eV off for Schottky and Frenkel pairs, nearly all in halides, and a like calculation of neutral oxygen vacancies was 0.8 eV off."}}, "run_times": {"this_property": ["Our DFT code, r²SCAN single point (30 atoms, 18 k-points): 13 s on 4 vCPUs (AMD EPYC).", "Our DFT code, HSE06 single point with band energies (30 atoms, 15 k-points, bands at 1 k-point): 3.1 min on 16 vCPUs (AMD EPYC).", "Our DFT code, r²SCAN single point with band energies (30 atoms, 42 k-points, bands at 4 k-points): 9 s on 16 vCPUs (AMD EPYC).", "Our DFT code, r²SCAN DFPT Γ-point phonons, permittivity and Born charges with their ground state (30 atoms, 18 k-points, further k-points of its own for the field's response): 1.8 min on 16 vCPUs (AMD EPYC).", "pydefect, finite-size charge corrections, 70 runs: 2 to 9 s each on 4 vCPUs, summing to 4.0 min.", "Its runs, timed or not, include those on the perfect crystal, and any on an element, but not those behind its hull of competing phases."]}}